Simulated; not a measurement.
{"material": "HfW2", "space_group": "Fd-3m (227)", "method": "Plane-wave PAW DFT in our DFT code, on a perfect, fully ordered crystal, which may really be disordered, or stable only at another pressure or temperature. The main method, r²SCAN, relaxed it at 0 K within its space group, and searched its primitive cell for a lower electronic or magnetic state. Its Fermi surface is in r²SCAN, PBEsol, LAK (the meta-GGA of Lebeda, Aschebrock and Kümmel), HSE06 and r²SCAN with spin–orbit coupling, all from that structure and any moments, with no further search. Spin–orbit coupling is left out unless it's named. The interpolated bands were cut into sheets at a row of energies, for a thermal mean at 295 K, and Chambers's formula was summed over the electrons' semiclassical orbits on them, without magnetic breakdown. Except in any section on phonons, the scattering isn't calculated. Every state is assumed to have either the same mean free path λ or the same relaxation time, whose size then cancels from the weak-field Hall coefficient.", "definitions": "The Hall tensor R is that of E = (R B) × J, and is negative for electrons. Its mean is a third of its trace. The Hall density is 1/|eR|, from that mean, and counts the carriers only for a single round pocket. ρλ is the resistivity times an equal path, and its mean is that of the mean conductivity. The Hall mobility is the size of the mean R over the mean resistivity, so in an anisotropic metal it mixes directions. It's left out where the anisotropy is extreme, or puts it above the mobility for every choice of axes. The ballistic conductance is per area of the named plane. x lies along a, y in the plane of a and b, and z at right angles to both.", "tests": "Our tests, as shares of a Hall tensor's largest component (or of 0.5e-10 m³/C, if that is more), for assumed scattering: in the main method, finer meshes and sheets moved about 4,000 metals' tensors at 0 K by a median 0.3%, about one in 100 by over 10%, and the worst by 56%. Our own sum over the triangles stands in for the orbits where the usual sheets failed, where ρλ differs over tenfold between directions, or where the tensors at 0 and 295 K lie very far apart. In PBEsol, VASP with BoltzTraP2 repeated 131 cells of up to 8 atoms within a median 2.5% for equal paths and 5% for equal times, though a tenth were over about 20% off, and the worst 73%. The finer settings moved the mean transverse magnetoresistance at 100 T nm by a median 0.3% of itself and up to 20%, where it's over 0.001%. HSE06's k-mesh is twice as coarse as the others', and neither it nor the phonons' meshes were tested.", "lab_check": "Our Hall coefficients missed their lab check, which was fixed beforehand for equal paths. In 15 nonmagnetic compounds at room temperature, two of them silicides and none an aluminide, the main method's differed from the measured ones by a median 59%, with one sign wrong, and 5 of 14 elements' signs were wrong too. For equal times the compounds' differed by 57%, with no sign wrong. With the phonons' own scattering they differed by 39%, with no sign wrong, in the 14 that gave a value. Most of the measurements are of films or were read off figures, and three doubtful ones were left out. Other studies of three of our worst misses, which we looked for only afterwards, differ from those used by up to tenfold and lie nearer to ours, so these figures may overstate our errors up to twofold.", "series": ["Crystals in Fd-3m with 2 Hf and 4 X in the primitive cell: Hall coefficients"], "doubts": ["Some of these results are doubtful; see the notes after them."], "with_the_phonons'_scattering": {"method": "The linearised Boltzmann equation was solved at 295 K, at each functional's own 0 K lattice and without spin–orbit coupling, with harmonic phonons and their couplings from density-functional perturbation theory. It leaves out thermal expansion, anharmonicity, defects and all other scattering. The mean free path is ρλ over the resistivity, averaged over three axes.", "by_method": {"r²SCAN": {"Hall_coefficient_1e-10_m3_C": 1.68, "resistivity_uohm_cm": 10.4, "mean_free_path_nm": 15.4, "Hall_mobility_cm2_V_s": 16.0, "cell_lengths_A": [7.586, 7.586, 7.586]}}, "the_resistivity's_lab_check": "This method missed its lab check. At room temperature the main method differed from the measured phonon-limited resistivities of 10 compounds by a factor of 1.6 on average (7 too low). Studies of one compound can differ by 70%. It differed from 16 less certain values, most of which include defects' resistance, by a factor of 1.9 on average (15 too low)."}, "Hall_coefficient_at_295_K_for_assumed_scattering_1e-10_m3_C": {"r²SCAN": {"equal_mean_free_paths": -1.92, "equal_relaxation_times": 0.966}, "PBEsol": {"equal_mean_free_paths": -1.12, "equal_relaxation_times": 1.19}, "LAK": {"equal_mean_free_paths": -3.46, "equal_relaxation_times": 0.69}, "HSE06": {"equal_mean_free_paths": -3.57, "equal_relaxation_times": 0.58}, "r²SCAN with spin–orbit coupling": {"equal_mean_free_paths": -1.57, "equal_relaxation_times": 1.34}}, "its_mean_for_equal_paths": {"sign": "All 5 methods with a value have it negative, though they share that assumption.", "range_across_methods_1e-10_m3_C": 2.45, "as_percent_of_their_mean_size": 110.0, "equal_times_give_the_opposite_sign_in": ["r²SCAN", "PBEsol", "LAK", "HSE06", "r²SCAN with spin–orbit coupling"]}, "by_band_in_r²SCAN_for_equal_paths": {"about": "The bands near the Fermi level, upwards in energy, but for those with next to no part. Two that a screw axis sticks together on a face of the zone count as one.", "bands": [{"percent_of_the_conductivity": 0.8, "part_of_the_mean_Hall_coefficient_1e-10_m3_C": 0.225}, {"percent_of_the_conductivity": 1.7, "part_of_the_mean_Hall_coefficient_1e-10_m3_C": 0.335}, {"percent_of_the_conductivity": 1.9, "part_of_the_mean_Hall_coefficient_1e-10_m3_C": 0.351}, {"percent_of_the_conductivity": 33.2, "part_of_the_mean_Hall_coefficient_1e-10_m3_C": 1.63}, {"percent_of_the_conductivity": 42.8, "part_of_the_mean_Hall_coefficient_1e-10_m3_C": -1.53}, {"percent_of_the_conductivity": 19.7, "part_of_the_mean_Hall_coefficient_1e-10_m3_C": -2.93}]}, "magnetoresistance": {"about": "The rise of the resistivity in a field, in % and to no finer than 0.001, for equal paths. It depends only on the field times the path. A mean is over fields and currents along x, y and z. These values have no lab check.", "transverse_mean": {"r²SCAN": {"100 T nm": 0.76, "1000 T nm": 26.0}, "PBEsol": {"100 T nm": 0.72, "1000 T nm": 27.0}, "LAK": {"100 T nm": 0.73, "1000 T nm": 25.0}, "HSE06": {"100 T nm": 0.75, "1000 T nm": 25.0}, "r²SCAN with spin–orbit coupling": {"100 T nm": 0.66, "1000 T nm": 27.0}}, "longitudinal_mean": {"r²SCAN": {"100 T nm": 0.11, "1000 T nm": 4.0}, "PBEsol": {"100 T nm": 0.11, "1000 T nm": 4.2}, "LAK": {"100 T nm": 0.11, "1000 T nm": 3.9}, "HSE06": {"100 T nm": 0.12, "1000 T nm": 4.1}, "r²SCAN with spin–orbit coupling": {"100 T nm": 0.098, "1000 T nm": 3.5}}}, "Fermi_surface": {"r²SCAN": {"rho_lambda_1e-16_ohm_m2": 16.1, "mean_speed_1e5_m_s": 7.03, "ballistic_conductance_1e15_S_m2": {"(001)": 0.457, "(110)": 0.467, "(111)": 0.465}}, "PBEsol": {"rho_lambda_1e-16_ohm_m2": 15.0, "mean_speed_1e5_m_s": 6.56, "ballistic_conductance_1e15_S_m2": {"(001)": 0.491, "(110)": 0.501, "(111)": 0.496}}, "LAK": {"rho_lambda_1e-16_ohm_m2": 17.5, "mean_speed_1e5_m_s": 7.22, "ballistic_conductance_1e15_S_m2": {"(001)": 0.419, "(110)": 0.43, "(111)": 0.432}}, "HSE06": {"rho_lambda_1e-16_ohm_m2": 17.6, "mean_speed_1e5_m_s": 8.08, "ballistic_conductance_1e15_S_m2": {"(001)": 0.416, "(110)": 0.428, "(111)": 0.429}}, "r²SCAN with spin–orbit coupling": {"rho_lambda_1e-16_ohm_m2": 15.7, "mean_speed_1e5_m_s": 6.73, "ballistic_conductance_1e15_S_m2": {"(001)": 0.468, "(110)": 0.478, "(111)": 0.477}}}, "at_0_K": {"Hall_coefficient_1e-10_m3_C": {"r²SCAN": {"equal_mean_free_paths": -1.88, "equal_relaxation_times": 0.924}}, "largest_change_of_a_component_with_finer_meshes_and_sheets_in_r²SCAN": {"equal_mean_free_paths": {"1e-10_m3_C": 0.004, "percent_of_the_largest_component": 0.2}, "equal_relaxation_times": {"1e-10_m3_C": 0.002, "percent_of_the_largest_component": 0.2}}}, "copper_calculated_likewise": {"Hall_coefficient_at_295_K_1e-10_m3_C": {"with_the_phonons'_scattering": {"r²SCAN": -0.399, "PBEsol": -0.389, "RPBE": -0.477}, "equal_mean_free_paths": {"r²SCAN": -0.357, "PBEsol": -0.358, "LAK": -0.35, "HSE06": -0.375}, "equal_relaxation_times": {"r²SCAN": -0.452, "PBEsol": -0.453, "LAK": -0.444, "HSE06": -0.472}}, "transverse_magnetoresistance_at_100_T_nm_percent": {"r²SCAN": 0.027, "PBEsol": 0.027, "LAK": 0.027, "HSE06": 0.028}}, "structure_in_r²SCAN": {"conventional_cell": {"lengths_A": [7.5857, 7.5857, 7.5857], "angles_deg": [90.0, 90.0, 90.0]}, "primitive_vectors_A": [[0.0, 3.7928, 3.7928], [3.7928, 0.0, 3.7928], [3.7928, 3.7928, 0.0]], "fractional_sites": [["Hf", 0.75, 0.75, 0.75], ["Hf", 0.5, 0.5, 0.5], ["W", 0.125, 0.125, 0.125], ["W", 0.125, 0.125, 0.625], ["W", 0.125, 0.625, 0.125], ["W", 0.625, 0.125, 0.125]]}, "notes_on_the_results": {"doubts": ["The mean Hall coefficient's sign depends on the scattering: r²SCAN's for equal paths is the opposite of that for equal times and the phonons' own scattering in r²SCAN, and so may be wrong."]}, "run_times": ["r²SCAN relaxation of the crystal, with a search for lower electronic states, in our DFT code (6 atoms): 28 s on 32 vCPUs (AMD EPYC).", "r²SCAN Fermi sheets at 295 K, with their orbits in a magnetic field, in our DFT code (6 atoms): 42 s on 16 vCPUs (AMD EPYC).", "r²SCAN Fermi sheets at 0 K, with their orbits in a magnetic field, in our DFT code, 2 runs (6 atoms): 33 to 35 s each on 16 vCPUs (Intel Xeon).", "PBEsol Fermi sheets at 295 K, with their orbits in a magnetic field, in our DFT code (6 atoms): 29 s on 16 vCPUs (AMD EPYC).", "LAK Fermi sheets at 295 K, with their orbits in a magnetic field, in our DFT code (6 atoms): 58 s on 16 vCPUs (AMD EPYC).", "HSE06 Fermi sheets at 295 K, with their orbits in a magnetic field, in our DFT code (6 atoms): 52 s on 16 vCPUs (AMD EPYC).", "r²SCAN with spin–orbit coupling Fermi sheets at 295 K, with their orbits in a magnetic field, in our DFT code (6 atoms): 53 s on 16 vCPUs (Intel Xeon).", "r²SCAN phonons and their Hall coefficient, in our DFT code (6 atoms): 652 s on 32 vCPUs (Intel Xeon)."]}